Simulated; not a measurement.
{"series": "XPS shifts: pairs of H in oxygen vacancies in amorphous In–Ga–Zn oxide (In:Ga:Zn = 10:1:1)", "what_changes": "the site", "about": "These values are gathered from the members' own records, and the series may have further members that aren't given here. A pair of members is compared in the methods that have both. The methods disagree on it if two put it in opposite orders, each by more than any stated margin, and it's otherwise too close to tell if one is within that margin. Signs are counted likewise. A percentage is null where the mean size is within the margin. Agreement between methods doesn't show that they're right.", "quantities": [{"quantity": "the change from the perfect film in the mean initial-state shift of the O within 4 Å of the defect at charge 0, in eV", "methods_and_checks": ["Plane-wave PAW DFT in VASP 6.6.1, with the potentials In_d, Ga_d_GW, Zn, O and H, at 450 eV, in a periodic amorphous cell of about 72 metal atoms, made self-consistent at the one k-point (¼, ¼, ¼). Each run begins with a rough one in PBEsol, which in a charged cell gives a BRMIX warning, as it starts from neutral atoms. Every run is a single point at a structure that r²SCAN relaxed in our DFT code, in a cell that a learned potential had quenched. A defect's structure is a minimum from a search about one site. It needn't be the lowest there, nor its charge the stable one. The cell has one defect for about 100 O, and a uniform background cancels any charge. Its O are matched to the perfect film's by the least movement, which also names any vacant site, and a distance from the defect is from the nearest of that site and its H. r²SCAN and LAK are meta-GGAs, and HSE06 is a screened hybrid. A shift is a core electron's binding energy, as XPS sees it, less its element's mean in the perfect cell. An initial-state shift has no hole, and is that of the depth of r²SCAN's 1s level, for the metals too. A shift with the hole comes from the cost in total energy of taking an electron from one atom's O 1s, In 3d, Ga 2p or Zn 2p shell and out of the cell, while the valence electrons relax, without spin, and the atoms and the other core electrons are held. That cost less the 1s level's depth is set against its mean over eight O, or two atoms of that metal, drawn at random from the perfect cell, and the difference is added to the initial-state shift. A defect's cell is aligned with the perfect one on the levels of the half of the atoms that lie furthest from the defect. The atoms described are any hydroxyl's O, the nearest metal to any H on metal and, where electrons are trapped, the nearby metal or pair of metals whose spheres gain most s electrons in r²SCAN. Beside an H, those must also match the metals that hold the electrons in our DFT code. If that leaves no O or no metal, the most changed one is added, which is that within 4 Å whose 1s level the defect moves most, up or down. In, Ga and Zn count as bonded to O within 2.65, 2.35 and 2.5 Å, and to H within 2.45, 2.2 and 2.25, and H to O within 1.3. An initial-state shift can have the wrong sign beside a defect: in our first 450 or so defects, r²SCAN's hole added 0.4 to 1.0 eV at a hydroxyl, and took 0.3 to 1.0 eV from a metal with trapped electrons, 0.2 ± 0.1 from a hydride's metal and 0.1 ± 0.2 from an O beside a vacancy. Beside a charged defect that was alone, with no free carriers, the shifts would be roughly 0.2 eV higher for each positive charge and lower for each negative one, which can be 100% of them, and that isn't added. The few drawn atoms leave the zero of the shifts with a hole unsure by about 0.04 eV, or 8% of a shift of 0.5 eV. In five defects' cells, a cutoff of 600 eV or four k-points moved r²SCAN's shifts by at most 0.01 eV, or 2% of their mean size. Between gases, such shifts were within about 5% of those of PySCF with all electrons, though each metal had only two or three gases. No larger cell was tried, and no second code has repeated a film. Against hydroxyls' measured O 1s shifts in eight crystalline hydroxides and oxyhydroxides, r²SCAN's were 14% (0.16 eV) off on average, mostly too small, which passes our bar of 25%. LAK's and HSE06's were 12% off. In amorphous InGaZnO₄, ZnGa₂O₄ and ZnAl₂O₄, seven separations of O 1s from a metal's line, less the same in that metal's own oxide, were 92% (0.23 eV) off in r²SCAN, which misses that bar, though the sources themselves scatter by 0.1 to 0.3 eV. The shifts of metal–metal bonds in GaSe and InSe had the right sign and were 33% too small, but are too few for a test. No shift at a vacancy or a hydride was checked."], "members": [{"member": "cell 1, site 141", "r²SCAN": 0.02}, {"member": "cell 2, site 77", "r²SCAN": 0.0}, {"member": "cell 3, site 150", "r²SCAN": -0.21}, {"member": "cell 4, site 117", "r²SCAN": 0.02}, {"member": "cell 5, site 176", "r²SCAN": 0.0}, {"member": "cell 6, site 122", "note": "Its form leaves a lasting rearrangement of the film.", "r²SCAN": -0.03}, {"member": "cell 7, site 116", "note": "Its form leaves a lasting rearrangement of the film.", "r²SCAN": -0.11}]}, {"quantity": "the change from the perfect film in the number of the cell's O with an initial-state shift of over +0.8 eV at charge 0", "methods_and_checks": ["Plane-wave PAW DFT in VASP 6.6.1, with the potentials In_d, Ga_d_GW, Zn, O and H, at 450 eV, in a periodic amorphous cell of about 72 metal atoms, made self-consistent at the one k-point (¼, ¼, ¼). Each run begins with a rough one in PBEsol, which in a charged cell gives a BRMIX warning, as it starts from neutral atoms. Every run is a single point at a structure that r²SCAN relaxed in our DFT code, in a cell that a learned potential had quenched. A defect's structure is a minimum from a search about one site. It needn't be the lowest there, nor its charge the stable one. The cell has one defect for about 100 O, and a uniform background cancels any charge. Its O are matched to the perfect film's by the least movement, which also names any vacant site, and a distance from the defect is from the nearest of that site and its H. r²SCAN and LAK are meta-GGAs, and HSE06 is a screened hybrid. A shift is a core electron's binding energy, as XPS sees it, less its element's mean in the perfect cell. An initial-state shift has no hole, and is that of the depth of r²SCAN's 1s level, for the metals too. A shift with the hole comes from the cost in total energy of taking an electron from one atom's O 1s, In 3d, Ga 2p or Zn 2p shell and out of the cell, while the valence electrons relax, without spin, and the atoms and the other core electrons are held. That cost less the 1s level's depth is set against its mean over eight O, or two atoms of that metal, drawn at random from the perfect cell, and the difference is added to the initial-state shift. A defect's cell is aligned with the perfect one on the levels of the half of the atoms that lie furthest from the defect. The atoms described are any hydroxyl's O, the nearest metal to any H on metal and, where electrons are trapped, the nearby metal or pair of metals whose spheres gain most s electrons in r²SCAN. Beside an H, those must also match the metals that hold the electrons in our DFT code. If that leaves no O or no metal, the most changed one is added, which is that within 4 Å whose 1s level the defect moves most, up or down. In, Ga and Zn count as bonded to O within 2.65, 2.35 and 2.5 Å, and to H within 2.45, 2.2 and 2.25, and H to O within 1.3. An initial-state shift can have the wrong sign beside a defect: in our first 450 or so defects, r²SCAN's hole added 0.4 to 1.0 eV at a hydroxyl, and took 0.3 to 1.0 eV from a metal with trapped electrons, 0.2 ± 0.1 from a hydride's metal and 0.1 ± 0.2 from an O beside a vacancy. Beside a charged defect that was alone, with no free carriers, the shifts would be roughly 0.2 eV higher for each positive charge and lower for each negative one, which can be 100% of them, and that isn't added. The few drawn atoms leave the zero of the shifts with a hole unsure by about 0.04 eV, or 8% of a shift of 0.5 eV. In five defects' cells, a cutoff of 600 eV or four k-points moved r²SCAN's shifts by at most 0.01 eV, or 2% of their mean size. Between gases, such shifts were within about 5% of those of PySCF with all electrons, though each metal had only two or three gases. No larger cell was tried, and no second code has repeated a film. Against hydroxyls' measured O 1s shifts in eight crystalline hydroxides and oxyhydroxides, r²SCAN's were 14% (0.16 eV) off on average, mostly too small, which passes our bar of 25%. LAK's and HSE06's were 12% off. In amorphous InGaZnO₄, ZnGa₂O₄ and ZnAl₂O₄, seven separations of O 1s from a metal's line, less the same in that metal's own oxide, were 92% (0.23 eV) off in r²SCAN, which misses that bar, though the sources themselves scatter by 0.1 to 0.3 eV. The shifts of metal–metal bonds in GaSe and InSe had the right sign and were 33% too small, but are too few for a test. No shift at a vacancy or a hydride was checked."], "members": [{"member": "cell 1, site 141", "r²SCAN": -1.0}, {"member": "cell 2, site 77", "r²SCAN": 0.0}, {"member": "cell 3, site 150", "r²SCAN": 0.0}, {"member": "cell 4, site 117", "r²SCAN": -1.0}, {"member": "cell 5, site 176", "r²SCAN": 1.0}, {"member": "cell 6, site 122", "note": "Its form leaves a lasting rearrangement of the film.", "r²SCAN": 0.0}, {"member": "cell 7, site 116", "note": "Its form leaves a lasting rearrangement of the film.", "r²SCAN": -1.0}]}, {"quantity": "the change from the perfect film in the mean initial-state shift of the O other than a hydroxyl's within 4 Å of the defect at charge +2, in eV", "methods_and_checks": ["Plane-wave PAW DFT in VASP 6.6.1, with the potentials In_d, Ga_d_GW, Zn, O and H, at 450 eV, in a periodic amorphous cell of about 72 metal atoms, made self-consistent at the one k-point (¼, ¼, ¼). Each run begins with a rough one in PBEsol, which in a charged cell gives a BRMIX warning, as it starts from neutral atoms. Every run is a single point at a structure that r²SCAN relaxed in our DFT code, in a cell that a learned potential had quenched. A defect's structure is a minimum from a search about one site. It needn't be the lowest there, nor its charge the stable one. The cell has one defect for about 100 O, and a uniform background cancels any charge. Its O are matched to the perfect film's by the least movement, which also names any vacant site, and a distance from the defect is from the nearest of that site and its H. r²SCAN and LAK are meta-GGAs, and HSE06 is a screened hybrid. A shift is a core electron's binding energy, as XPS sees it, less its element's mean in the perfect cell. An initial-state shift has no hole, and is that of the depth of r²SCAN's 1s level, for the metals too. A shift with the hole comes from the cost in total energy of taking an electron from one atom's O 1s, In 3d, Ga 2p or Zn 2p shell and out of the cell, while the valence electrons relax, without spin, and the atoms and the other core electrons are held. That cost less the 1s level's depth is set against its mean over eight O, or two atoms of that metal, drawn at random from the perfect cell, and the difference is added to the initial-state shift. A defect's cell is aligned with the perfect one on the levels of the half of the atoms that lie furthest from the defect. The atoms described are any hydroxyl's O, the nearest metal to any H on metal and, where electrons are trapped, the nearby metal or pair of metals whose spheres gain most s electrons in r²SCAN. Beside an H, those must also match the metals that hold the electrons in our DFT code. If that leaves no O or no metal, the most changed one is added, which is that within 4 Å whose 1s level the defect moves most, up or down. In, Ga and Zn count as bonded to O within 2.65, 2.35 and 2.5 Å, and to H within 2.45, 2.2 and 2.25, and H to O within 1.3. An initial-state shift can have the wrong sign beside a defect: in our first 450 or so defects, r²SCAN's hole added 0.4 to 1.0 eV at a hydroxyl, and took 0.3 to 1.0 eV from a metal with trapped electrons, 0.2 ± 0.1 from a hydride's metal and 0.1 ± 0.2 from an O beside a vacancy. Beside a charged defect that was alone, with no free carriers, the shifts would be roughly 0.2 eV higher for each positive charge and lower for each negative one, which can be 100% of them, and that isn't added. The few drawn atoms leave the zero of the shifts with a hole unsure by about 0.04 eV, or 8% of a shift of 0.5 eV. In five defects' cells, a cutoff of 600 eV or four k-points moved r²SCAN's shifts by at most 0.01 eV, or 2% of their mean size. Between gases, such shifts were within about 5% of those of PySCF with all electrons, though each metal had only two or three gases. No larger cell was tried, and no second code has repeated a film. Against hydroxyls' measured O 1s shifts in eight crystalline hydroxides and oxyhydroxides, r²SCAN's were 14% (0.16 eV) off on average, mostly too small, which passes our bar of 25%. LAK's and HSE06's were 12% off. In amorphous InGaZnO₄, ZnGa₂O₄ and ZnAl₂O₄, seven separations of O 1s from a metal's line, less the same in that metal's own oxide, were 92% (0.23 eV) off in r²SCAN, which misses that bar, though the sources themselves scatter by 0.1 to 0.3 eV. The shifts of metal–metal bonds in GaSe and InSe had the right sign and were 33% too small, but are too few for a test. No shift at a vacancy or a hydride was checked."], "members": [{"member": "cell 1, site 141", "r²SCAN": 0.18}, {"member": "cell 2, site 77", "r²SCAN": 0.21}, {"member": "cell 3, site 150", "r²SCAN": 0.11}, {"member": "cell 4, site 117", "r²SCAN": 0.19}, {"member": "cell 5, site 176", "r²SCAN": 0.16}, {"member": "cell 6, site 122", "r²SCAN": 0.04}, {"member": "cell 7, site 116", "note": "Its form leaves a lasting rearrangement of the film.", "r²SCAN": 0.07}]}, {"quantity": "the change from the perfect film in the number of the cell's O other than a hydroxyl's with an initial-state shift of over +0.8 eV at charge +2", "methods_and_checks": ["Plane-wave PAW DFT in VASP 6.6.1, with the potentials In_d, Ga_d_GW, Zn, O and H, at 450 eV, in a periodic amorphous cell of about 72 metal atoms, made self-consistent at the one k-point (¼, ¼, ¼). Each run begins with a rough one in PBEsol, which in a charged cell gives a BRMIX warning, as it starts from neutral atoms. Every run is a single point at a structure that r²SCAN relaxed in our DFT code, in a cell that a learned potential had quenched. A defect's structure is a minimum from a search about one site. It needn't be the lowest there, nor its charge the stable one. The cell has one defect for about 100 O, and a uniform background cancels any charge. Its O are matched to the perfect film's by the least movement, which also names any vacant site, and a distance from the defect is from the nearest of that site and its H. r²SCAN and LAK are meta-GGAs, and HSE06 is a screened hybrid. A shift is a core electron's binding energy, as XPS sees it, less its element's mean in the perfect cell. An initial-state shift has no hole, and is that of the depth of r²SCAN's 1s level, for the metals too. A shift with the hole comes from the cost in total energy of taking an electron from one atom's O 1s, In 3d, Ga 2p or Zn 2p shell and out of the cell, while the valence electrons relax, without spin, and the atoms and the other core electrons are held. That cost less the 1s level's depth is set against its mean over eight O, or two atoms of that metal, drawn at random from the perfect cell, and the difference is added to the initial-state shift. A defect's cell is aligned with the perfect one on the levels of the half of the atoms that lie furthest from the defect. The atoms described are any hydroxyl's O, the nearest metal to any H on metal and, where electrons are trapped, the nearby metal or pair of metals whose spheres gain most s electrons in r²SCAN. Beside an H, those must also match the metals that hold the electrons in our DFT code. If that leaves no O or no metal, the most changed one is added, which is that within 4 Å whose 1s level the defect moves most, up or down. In, Ga and Zn count as bonded to O within 2.65, 2.35 and 2.5 Å, and to H within 2.45, 2.2 and 2.25, and H to O within 1.3. An initial-state shift can have the wrong sign beside a defect: in our first 450 or so defects, r²SCAN's hole added 0.4 to 1.0 eV at a hydroxyl, and took 0.3 to 1.0 eV from a metal with trapped electrons, 0.2 ± 0.1 from a hydride's metal and 0.1 ± 0.2 from an O beside a vacancy. Beside a charged defect that was alone, with no free carriers, the shifts would be roughly 0.2 eV higher for each positive charge and lower for each negative one, which can be 100% of them, and that isn't added. The few drawn atoms leave the zero of the shifts with a hole unsure by about 0.04 eV, or 8% of a shift of 0.5 eV. In five defects' cells, a cutoff of 600 eV or four k-points moved r²SCAN's shifts by at most 0.01 eV, or 2% of their mean size. Between gases, such shifts were within about 5% of those of PySCF with all electrons, though each metal had only two or three gases. No larger cell was tried, and no second code has repeated a film. Against hydroxyls' measured O 1s shifts in eight crystalline hydroxides and oxyhydroxides, r²SCAN's were 14% (0.16 eV) off on average, mostly too small, which passes our bar of 25%. LAK's and HSE06's were 12% off. In amorphous InGaZnO₄, ZnGa₂O₄ and ZnAl₂O₄, seven separations of O 1s from a metal's line, less the same in that metal's own oxide, were 92% (0.23 eV) off in r²SCAN, which misses that bar, though the sources themselves scatter by 0.1 to 0.3 eV. The shifts of metal–metal bonds in GaSe and InSe had the right sign and were 33% too small, but are too few for a test. No shift at a vacancy or a hydride was checked."], "members": [{"member": "cell 1, site 141", "r²SCAN": -1.0}, {"member": "cell 2, site 77", "r²SCAN": 1.0}, {"member": "cell 3, site 150", "r²SCAN": 0.0}, {"member": "cell 4, site 117", "r²SCAN": 0.0}, {"member": "cell 5, site 176", "r²SCAN": 2.0}, {"member": "cell 6, site 122", "r²SCAN": 0.0}, {"member": "cell 7, site 116", "note": "Its form leaves a lasting rearrangement of the film.", "r²SCAN": -1.0}]}, {"quantity": "the In 3d shift of the nearest metal to an H on metal at charge +2, with the hole, in eV", "methods_and_checks": ["Plane-wave PAW DFT in VASP 6.6.1, with the potentials In_d, Ga_d_GW, Zn, O and H, at 450 eV, in a periodic amorphous cell of about 72 metal atoms, made self-consistent at the one k-point (¼, ¼, ¼). Each run begins with a rough one in PBEsol, which in a charged cell gives a BRMIX warning, as it starts from neutral atoms. Every run is a single point at a structure that r²SCAN relaxed in our DFT code, in a cell that a learned potential had quenched. A defect's structure is a minimum from a search about one site. It needn't be the lowest there, nor its charge the stable one. The cell has one defect for about 100 O, and a uniform background cancels any charge. Its O are matched to the perfect film's by the least movement, which also names any vacant site, and a distance from the defect is from the nearest of that site and its H. r²SCAN and LAK are meta-GGAs, and HSE06 is a screened hybrid. A shift is a core electron's binding energy, as XPS sees it, less its element's mean in the perfect cell. An initial-state shift has no hole, and is that of the depth of r²SCAN's 1s level, for the metals too. A shift with the hole comes from the cost in total energy of taking an electron from one atom's O 1s, In 3d, Ga 2p or Zn 2p shell and out of the cell, while the valence electrons relax, without spin, and the atoms and the other core electrons are held. That cost less the 1s level's depth is set against its mean over eight O, or two atoms of that metal, drawn at random from the perfect cell, and the difference is added to the initial-state shift. A defect's cell is aligned with the perfect one on the levels of the half of the atoms that lie furthest from the defect. The atoms described are any hydroxyl's O, the nearest metal to any H on metal and, where electrons are trapped, the nearby metal or pair of metals whose spheres gain most s electrons in r²SCAN. Beside an H, those must also match the metals that hold the electrons in our DFT code. If that leaves no O or no metal, the most changed one is added, which is that within 4 Å whose 1s level the defect moves most, up or down. In, Ga and Zn count as bonded to O within 2.65, 2.35 and 2.5 Å, and to H within 2.45, 2.2 and 2.25, and H to O within 1.3. An initial-state shift can have the wrong sign beside a defect: in our first 450 or so defects, r²SCAN's hole added 0.4 to 1.0 eV at a hydroxyl, and took 0.3 to 1.0 eV from a metal with trapped electrons, 0.2 ± 0.1 from a hydride's metal and 0.1 ± 0.2 from an O beside a vacancy. Beside a charged defect that was alone, with no free carriers, the shifts would be roughly 0.2 eV higher for each positive charge and lower for each negative one, which can be 100% of them, and that isn't added. The few drawn atoms leave the zero of the shifts with a hole unsure by about 0.04 eV, or 8% of a shift of 0.5 eV. In five defects' cells, a cutoff of 600 eV or four k-points moved r²SCAN's shifts by at most 0.01 eV, or 2% of their mean size. Between gases, such shifts were within about 5% of those of PySCF with all electrons, though each metal had only two or three gases. No larger cell was tried, and no second code has repeated a film. Against hydroxyls' measured O 1s shifts in eight crystalline hydroxides and oxyhydroxides, r²SCAN's were 14% (0.16 eV) off on average, mostly too small, which passes our bar of 25%. LAK's and HSE06's were 12% off. In amorphous InGaZnO₄, ZnGa₂O₄ and ZnAl₂O₄, seven separations of O 1s from a metal's line, less the same in that metal's own oxide, were 92% (0.23 eV) off in r²SCAN, which misses that bar, though the sources themselves scatter by 0.1 to 0.3 eV. The shifts of metal–metal bonds in GaSe and InSe had the right sign and were 33% too small, but are too few for a test. No shift at a vacancy or a hydride was checked."], "members": [{"member": "cell 1, site 141, In 12 (4 O and 1 H)", "r²SCAN": 0.25, "LAK": 0.25, "HSE06": 0.25}, {"member": "cell 2, site 77, In 6 (5 O and 1 H)", "r²SCAN": 0.22, "LAK": 0.23, "HSE06": 0.21}, {"member": "cell 3, site 150, In 13 (4 O and 1 H)", "r²SCAN": 0.19, "LAK": 0.21, "HSE06": 0.21}, {"member": "cell 4, site 117, In 59 (3 O and 1 H)", "r²SCAN": 0.64, "LAK": 0.6, "HSE06": 0.69}], "agreement": {"margin": 0.05, "all methods": {"on_each_member's_sign": {"agree": 4, "disagree": 0}, "on_each_pair's_order": {"agree": 3, "disagree": 0, "too_close_to_tell": 3}}, "LAK against r²SCAN": {"on_each_member's_sign": {"agree": 4, "disagree": 0}, "on_each_pair's_order": {"agree": 3, "disagree": 0, "too_close_to_tell": 3}, "mean_difference": -0.0025, "mean_absolute_difference_as_percent_of_the_mean_size": 5.4, "mean_absolute_difference_in_changes_between_members_as_percent_of_their_mean_size": 13.8}, "HSE06 against r²SCAN": {"on_each_member's_sign": {"agree": 4, "disagree": 0}, "on_each_pair's_order": {"agree": 3, "disagree": 0, "too_close_to_tell": 3}, "mean_difference": 0.015, "mean_absolute_difference_as_percent_of_the_mean_size": 6.2, "mean_absolute_difference_in_changes_between_members_as_percent_of_their_mean_size": 14.5}}}, {"quantity": "the In 3d shift of the nearest metal to an H on metal at charge 0, with the hole, in eV", "methods_and_checks": ["Plane-wave PAW DFT in VASP 6.6.1, with the potentials In_d, Ga_d_GW, Zn, O and H, at 450 eV, in a periodic amorphous cell of about 72 metal atoms, made self-consistent at the one k-point (¼, ¼, ¼). Each run begins with a rough one in PBEsol, which in a charged cell gives a BRMIX warning, as it starts from neutral atoms. Every run is a single point at a structure that r²SCAN relaxed in our DFT code, in a cell that a learned potential had quenched. A defect's structure is a minimum from a search about one site. It needn't be the lowest there, nor its charge the stable one. The cell has one defect for about 100 O, and a uniform background cancels any charge. Its O are matched to the perfect film's by the least movement, which also names any vacant site, and a distance from the defect is from the nearest of that site and its H. r²SCAN and LAK are meta-GGAs, and HSE06 is a screened hybrid. A shift is a core electron's binding energy, as XPS sees it, less its element's mean in the perfect cell. An initial-state shift has no hole, and is that of the depth of r²SCAN's 1s level, for the metals too. A shift with the hole comes from the cost in total energy of taking an electron from one atom's O 1s, In 3d, Ga 2p or Zn 2p shell and out of the cell, while the valence electrons relax, without spin, and the atoms and the other core electrons are held. That cost less the 1s level's depth is set against its mean over eight O, or two atoms of that metal, drawn at random from the perfect cell, and the difference is added to the initial-state shift. A defect's cell is aligned with the perfect one on the levels of the half of the atoms that lie furthest from the defect. The atoms described are any hydroxyl's O, the nearest metal to any H on metal and, where electrons are trapped, the nearby metal or pair of metals whose spheres gain most s electrons in r²SCAN. Beside an H, those must also match the metals that hold the electrons in our DFT code. If that leaves no O or no metal, the most changed one is added, which is that within 4 Å whose 1s level the defect moves most, up or down. In, Ga and Zn count as bonded to O within 2.65, 2.35 and 2.5 Å, and to H within 2.45, 2.2 and 2.25, and H to O within 1.3. An initial-state shift can have the wrong sign beside a defect: in our first 450 or so defects, r²SCAN's hole added 0.4 to 1.0 eV at a hydroxyl, and took 0.3 to 1.0 eV from a metal with trapped electrons, 0.2 ± 0.1 from a hydride's metal and 0.1 ± 0.2 from an O beside a vacancy. Beside a charged defect that was alone, with no free carriers, the shifts would be roughly 0.2 eV higher for each positive charge and lower for each negative one, which can be 100% of them, and that isn't added. The few drawn atoms leave the zero of the shifts with a hole unsure by about 0.04 eV, or 8% of a shift of 0.5 eV. In five defects' cells, a cutoff of 600 eV or four k-points moved r²SCAN's shifts by at most 0.01 eV, or 2% of their mean size. Between gases, such shifts were within about 5% of those of PySCF with all electrons, though each metal had only two or three gases. No larger cell was tried, and no second code has repeated a film. Against hydroxyls' measured O 1s shifts in eight crystalline hydroxides and oxyhydroxides, r²SCAN's were 14% (0.16 eV) off on average, mostly too small, which passes our bar of 25%. LAK's and HSE06's were 12% off. In amorphous InGaZnO₄, ZnGa₂O₄ and ZnAl₂O₄, seven separations of O 1s from a metal's line, less the same in that metal's own oxide, were 92% (0.23 eV) off in r²SCAN, which misses that bar, though the sources themselves scatter by 0.1 to 0.3 eV. The shifts of metal–metal bonds in GaSe and InSe had the right sign and were 33% too small, but are too few for a test. No shift at a vacancy or a hydride was checked."], "members": [{"member": "cell 1, site 141, In 30 (5 O and 1 H)", "r²SCAN": 0.05, "LAK": 0.06, "HSE06": 0.03}, {"member": "cell 1, site 141, In 39 (5 O and 1 H)", "r²SCAN": 0.15, "LAK": 0.18, "HSE06": 0.12}, {"member": "cell 2, site 77, In 12 (4 O and 1 H)", "r²SCAN": -0.23, "LAK": -0.28, "HSE06": -0.24}, {"member": "cell 3, site 150, In 19 (5 O and 1 H)", "r²SCAN": -0.23, "LAK": -0.25, "HSE06": -0.23}, {"member": "cell 3, site 150, In 26 (4 O and 1 H)", "r²SCAN": -0.16, "LAK": -0.19, "HSE06": -0.17}, {"member": "cell 4, site 117, In 51 (5 O and 1 H)", "r²SCAN": 0.3, "LAK": 0.33, "HSE06": 0.3}, {"member": "cell 4, site 117, In 59 (3 O and 2 H)", "r²SCAN": 0.29, "LAK": 0.25, "HSE06": 0.34}, {"member": "cell 5, site 176, In 56 (4 O and 2 H)", "r²SCAN": 0.07, "LAK": 0.05, "HSE06": 0.06}, {"member": "cell 6, site 122, In 31 (5 O and 1 H)", "note": "Its form leaves a lasting rearrangement of the film.", "r²SCAN": -0.24, "LAK": -0.26, "HSE06": -0.28}, {"member": "cell 7, site 116, In 51 (4 O and 1 H)", "note": "Its form leaves a lasting rearrangement of the film.", "r²SCAN": 0.39, "LAK": 0.38, "HSE06": 0.38}], "agreement": {"margin": 0.05, "all methods": {"on_each_member's_sign": {"agree": 8, "disagree": 0, "too_close_to_tell": 2}, "on_each_pair's_order": {"agree": 38, "disagree": 0, "too_close_to_tell": 7}}, "LAK against r²SCAN": {"on_each_member's_sign": {"agree": 8, "disagree": 0, "too_close_to_tell": 2}, "on_each_pair's_order": {"agree": 39, "disagree": 0, "too_close_to_tell": 6}, "mean_difference": -0.012, "mean_absolute_difference_as_percent_of_the_mean_size": 12.3, "mean_absolute_difference_in_changes_between_members_as_percent_of_their_mean_size": 11.1}, "HSE06 against r²SCAN": {"on_each_member's_sign": {"agree": 9, "disagree": 0, "too_close_to_tell": 1}, "on_each_pair's_order": {"agree": 39, "disagree": 0, "too_close_to_tell": 6}, "mean_difference": -0.008, "mean_absolute_difference_as_percent_of_the_mean_size": 8.5, "mean_absolute_difference_in_changes_between_members_as_percent_of_their_mean_size": 8.7}}}, {"quantity": "the O 1s shift of a hydroxyl's O at charge +2, with the hole, in eV", "methods_and_checks": ["Plane-wave PAW DFT in VASP 6.6.1, with the potentials In_d, Ga_d_GW, Zn, O and H, at 450 eV, in a periodic amorphous cell of about 72 metal atoms, made self-consistent at the one k-point (¼, ¼, ¼). Each run begins with a rough one in PBEsol, which in a charged cell gives a BRMIX warning, as it starts from neutral atoms. Every run is a single point at a structure that r²SCAN relaxed in our DFT code, in a cell that a learned potential had quenched. A defect's structure is a minimum from a search about one site. It needn't be the lowest there, nor its charge the stable one. The cell has one defect for about 100 O, and a uniform background cancels any charge. Its O are matched to the perfect film's by the least movement, which also names any vacant site, and a distance from the defect is from the nearest of that site and its H. r²SCAN and LAK are meta-GGAs, and HSE06 is a screened hybrid. A shift is a core electron's binding energy, as XPS sees it, less its element's mean in the perfect cell. An initial-state shift has no hole, and is that of the depth of r²SCAN's 1s level, for the metals too. A shift with the hole comes from the cost in total energy of taking an electron from one atom's O 1s, In 3d, Ga 2p or Zn 2p shell and out of the cell, while the valence electrons relax, without spin, and the atoms and the other core electrons are held. That cost less the 1s level's depth is set against its mean over eight O, or two atoms of that metal, drawn at random from the perfect cell, and the difference is added to the initial-state shift. A defect's cell is aligned with the perfect one on the levels of the half of the atoms that lie furthest from the defect. The atoms described are any hydroxyl's O, the nearest metal to any H on metal and, where electrons are trapped, the nearby metal or pair of metals whose spheres gain most s electrons in r²SCAN. Beside an H, those must also match the metals that hold the electrons in our DFT code. If that leaves no O or no metal, the most changed one is added, which is that within 4 Å whose 1s level the defect moves most, up or down. In, Ga and Zn count as bonded to O within 2.65, 2.35 and 2.5 Å, and to H within 2.45, 2.2 and 2.25, and H to O within 1.3. An initial-state shift can have the wrong sign beside a defect: in our first 450 or so defects, r²SCAN's hole added 0.4 to 1.0 eV at a hydroxyl, and took 0.3 to 1.0 eV from a metal with trapped electrons, 0.2 ± 0.1 from a hydride's metal and 0.1 ± 0.2 from an O beside a vacancy. Beside a charged defect that was alone, with no free carriers, the shifts would be roughly 0.2 eV higher for each positive charge and lower for each negative one, which can be 100% of them, and that isn't added. The few drawn atoms leave the zero of the shifts with a hole unsure by about 0.04 eV, or 8% of a shift of 0.5 eV. In five defects' cells, a cutoff of 600 eV or four k-points moved r²SCAN's shifts by at most 0.01 eV, or 2% of their mean size. Between gases, such shifts were within about 5% of those of PySCF with all electrons, though each metal had only two or three gases. No larger cell was tried, and no second code has repeated a film. Against hydroxyls' measured O 1s shifts in eight crystalline hydroxides and oxyhydroxides, r²SCAN's were 14% (0.16 eV) off on average, mostly too small, which passes our bar of 25%. LAK's and HSE06's were 12% off. In amorphous InGaZnO₄, ZnGa₂O₄ and ZnAl₂O₄, seven separations of O 1s from a metal's line, less the same in that metal's own oxide, were 92% (0.23 eV) off in r²SCAN, which misses that bar, though the sources themselves scatter by 0.1 to 0.3 eV. The shifts of metal–metal bonds in GaSe and InSe had the right sign and were 33% too small, but are too few for a test. No shift at a vacancy or a hydride was checked."], "members": [{"member": "cell 1, site 141, O 170 (In3)", "r²SCAN": 1.66, "LAK": 1.86, "HSE06": 1.66}, {"member": "cell 2, site 77, O 144 (InZn2)", "r²SCAN": 1.18, "LAK": 1.26, "HSE06": 1.16}, {"member": "cell 3, site 150, O 153 (In2Ga)", "r²SCAN": 1.29, "LAK": 1.4, "HSE06": 1.28}, {"member": "cell 4, site 117, O 83 (In2)", "r²SCAN": 1.7, "LAK": 1.85, "HSE06": 1.72}, {"member": "cell 5, site 176, O 84 (In3)", "r²SCAN": 1.81, "LAK": 1.93, "HSE06": 1.81}, {"member": "cell 6, site 122, O 106 (In2Zn)", "r²SCAN": 1.84, "LAK": 1.97, "HSE06": 1.82}, {"member": "cell 7, site 116, O 84 (In2Zn)", "note": "Its form leaves a lasting rearrangement of the film.", "r²SCAN": 1.5, "LAK": 1.64, "HSE06": 1.5}], "agreement": {"margin": 0.05, "all methods": {"on_each_member's_sign": {"agree": 7, "disagree": 0}, "on_each_pair's_order": {"agree": 19, "disagree": 0, "too_close_to_tell": 2}}, "LAK against r²SCAN": {"on_each_member's_sign": {"agree": 7, "disagree": 0}, "on_each_pair's_order": {"agree": 19, "disagree": 0, "too_close_to_tell": 2}, "mean_difference": 0.133, "mean_absolute_difference_as_percent_of_the_mean_size": 8.5, "mean_absolute_difference_in_changes_between_members_as_percent_of_their_mean_size": 14.3}, "HSE06 against r²SCAN": {"on_each_member's_sign": {"agree": 7, "disagree": 0}, "on_each_pair's_order": {"agree": 19, "disagree": 0, "too_close_to_tell": 2}, "mean_difference": -0.00429, "mean_absolute_difference_as_percent_of_the_mean_size": 0.6, "mean_absolute_difference_in_changes_between_members_as_percent_of_their_mean_size": 5.3}}}, {"quantity": "the O 1s shift of the most changed O within 4 Å at charge 0, with the hole, in eV", "methods_and_checks": ["Plane-wave PAW DFT in VASP 6.6.1, with the potentials In_d, Ga_d_GW, Zn, O and H, at 450 eV, in a periodic amorphous cell of about 72 metal atoms, made self-consistent at the one k-point (¼, ¼, ¼). Each run begins with a rough one in PBEsol, which in a charged cell gives a BRMIX warning, as it starts from neutral atoms. Every run is a single point at a structure that r²SCAN relaxed in our DFT code, in a cell that a learned potential had quenched. A defect's structure is a minimum from a search about one site. It needn't be the lowest there, nor its charge the stable one. The cell has one defect for about 100 O, and a uniform background cancels any charge. Its O are matched to the perfect film's by the least movement, which also names any vacant site, and a distance from the defect is from the nearest of that site and its H. r²SCAN and LAK are meta-GGAs, and HSE06 is a screened hybrid. A shift is a core electron's binding energy, as XPS sees it, less its element's mean in the perfect cell. An initial-state shift has no hole, and is that of the depth of r²SCAN's 1s level, for the metals too. A shift with the hole comes from the cost in total energy of taking an electron from one atom's O 1s, In 3d, Ga 2p or Zn 2p shell and out of the cell, while the valence electrons relax, without spin, and the atoms and the other core electrons are held. That cost less the 1s level's depth is set against its mean over eight O, or two atoms of that metal, drawn at random from the perfect cell, and the difference is added to the initial-state shift. A defect's cell is aligned with the perfect one on the levels of the half of the atoms that lie furthest from the defect. The atoms described are any hydroxyl's O, the nearest metal to any H on metal and, where electrons are trapped, the nearby metal or pair of metals whose spheres gain most s electrons in r²SCAN. Beside an H, those must also match the metals that hold the electrons in our DFT code. If that leaves no O or no metal, the most changed one is added, which is that within 4 Å whose 1s level the defect moves most, up or down. In, Ga and Zn count as bonded to O within 2.65, 2.35 and 2.5 Å, and to H within 2.45, 2.2 and 2.25, and H to O within 1.3. An initial-state shift can have the wrong sign beside a defect: in our first 450 or so defects, r²SCAN's hole added 0.4 to 1.0 eV at a hydroxyl, and took 0.3 to 1.0 eV from a metal with trapped electrons, 0.2 ± 0.1 from a hydride's metal and 0.1 ± 0.2 from an O beside a vacancy. Beside a charged defect that was alone, with no free carriers, the shifts would be roughly 0.2 eV higher for each positive charge and lower for each negative one, which can be 100% of them, and that isn't added. The few drawn atoms leave the zero of the shifts with a hole unsure by about 0.04 eV, or 8% of a shift of 0.5 eV. In five defects' cells, a cutoff of 600 eV or four k-points moved r²SCAN's shifts by at most 0.01 eV, or 2% of their mean size. Between gases, such shifts were within about 5% of those of PySCF with all electrons, though each metal had only two or three gases. No larger cell was tried, and no second code has repeated a film. Against hydroxyls' measured O 1s shifts in eight crystalline hydroxides and oxyhydroxides, r²SCAN's were 14% (0.16 eV) off on average, mostly too small, which passes our bar of 25%. LAK's and HSE06's were 12% off. In amorphous InGaZnO₄, ZnGa₂O₄ and ZnAl₂O₄, seven separations of O 1s from a metal's line, less the same in that metal's own oxide, were 92% (0.23 eV) off in r²SCAN, which misses that bar, though the sources themselves scatter by 0.1 to 0.3 eV. The shifts of metal–metal bonds in GaSe and InSe had the right sign and were 33% too small, but are too few for a test. No shift at a vacancy or a hydride was checked."], "members": [{"member": "cell 1, site 141, O 73 (In4)", "r²SCAN": 0.11, "LAK": 0.11, "HSE06": 0.11}, {"member": "cell 2, site 77, O 168 (In2Ga)", "r²SCAN": -0.03, "LAK": -0.03, "HSE06": -0.03}, {"member": "cell 3, site 150, O 153 (In2Ga)", "r²SCAN": -0.7, "LAK": -0.7, "HSE06": -0.73}, {"member": "cell 4, site 117, O 89 (In3Zn)", "r²SCAN": 0.37, "LAK": 0.36, "HSE06": 0.38}, {"member": "cell 5, site 176, O 94 (In4)", "r²SCAN": 0.02, "LAK": 0.03, "HSE06": 0.02}, {"member": "cell 6, site 122, O 108 (In2Zn)", "note": "Its form leaves a lasting rearrangement of the film.", "r²SCAN": -0.29, "LAK": -0.28, "HSE06": -0.34}, {"member": "cell 7, site 116, O 139 (In2GaZn)", "note": "Its form leaves a lasting rearrangement of the film.", "r²SCAN": 0.23, "LAK": 0.22, "HSE06": 0.21}], "agreement": {"margin": 0.05, "all methods": {"on_each_member's_sign": {"agree": 5, "disagree": 0, "too_close_to_tell": 2}, "on_each_pair's_order": {"agree": 20, "disagree": 0, "too_close_to_tell": 1}}, "LAK against r²SCAN": {"on_each_member's_sign": {"agree": 5, "disagree": 0, "too_close_to_tell": 2}, "on_each_pair's_order": {"agree": 20, "disagree": 0, "too_close_to_tell": 1}, "mean_difference": 0.0, "mean_absolute_difference_as_percent_of_the_mean_size": 2.3, "mean_absolute_difference_in_changes_between_members_as_percent_of_their_mean_size": 2.3}, "HSE06 against r²SCAN": {"on_each_member's_sign": {"agree": 5, "disagree": 0, "too_close_to_tell": 2}, "on_each_pair's_order": {"agree": 20, "disagree": 0, "too_close_to_tell": 1}, "mean_difference": -0.0129, "mean_absolute_difference_as_percent_of_the_mean_size": 6.3, "mean_absolute_difference_in_changes_between_members_as_percent_of_their_mean_size": 5.9}}}, {"quantity": "the Ga 2p shift of the nearest metal to an H on metal at charge +2, with the hole, in eV", "methods_and_checks": ["Plane-wave PAW DFT in VASP 6.6.1, with the potentials In_d, Ga_d_GW, Zn, O and H, at 450 eV, in a periodic amorphous cell of about 72 metal atoms, made self-consistent at the one k-point (¼, ¼, ¼). Each run begins with a rough one in PBEsol, which in a charged cell gives a BRMIX warning, as it starts from neutral atoms. Every run is a single point at a structure that r²SCAN relaxed in our DFT code, in a cell that a learned potential had quenched. A defect's structure is a minimum from a search about one site. It needn't be the lowest there, nor its charge the stable one. The cell has one defect for about 100 O, and a uniform background cancels any charge. Its O are matched to the perfect film's by the least movement, which also names any vacant site, and a distance from the defect is from the nearest of that site and its H. r²SCAN and LAK are meta-GGAs, and HSE06 is a screened hybrid. A shift is a core electron's binding energy, as XPS sees it, less its element's mean in the perfect cell. An initial-state shift has no hole, and is that of the depth of r²SCAN's 1s level, for the metals too. A shift with the hole comes from the cost in total energy of taking an electron from one atom's O 1s, In 3d, Ga 2p or Zn 2p shell and out of the cell, while the valence electrons relax, without spin, and the atoms and the other core electrons are held. That cost less the 1s level's depth is set against its mean over eight O, or two atoms of that metal, drawn at random from the perfect cell, and the difference is added to the initial-state shift. A defect's cell is aligned with the perfect one on the levels of the half of the atoms that lie furthest from the defect. The atoms described are any hydroxyl's O, the nearest metal to any H on metal and, where electrons are trapped, the nearby metal or pair of metals whose spheres gain most s electrons in r²SCAN. Beside an H, those must also match the metals that hold the electrons in our DFT code. If that leaves no O or no metal, the most changed one is added, which is that within 4 Å whose 1s level the defect moves most, up or down. In, Ga and Zn count as bonded to O within 2.65, 2.35 and 2.5 Å, and to H within 2.45, 2.2 and 2.25, and H to O within 1.3. An initial-state shift can have the wrong sign beside a defect: in our first 450 or so defects, r²SCAN's hole added 0.4 to 1.0 eV at a hydroxyl, and took 0.3 to 1.0 eV from a metal with trapped electrons, 0.2 ± 0.1 from a hydride's metal and 0.1 ± 0.2 from an O beside a vacancy. Beside a charged defect that was alone, with no free carriers, the shifts would be roughly 0.2 eV higher for each positive charge and lower for each negative one, which can be 100% of them, and that isn't added. The few drawn atoms leave the zero of the shifts with a hole unsure by about 0.04 eV, or 8% of a shift of 0.5 eV. In five defects' cells, a cutoff of 600 eV or four k-points moved r²SCAN's shifts by at most 0.01 eV, or 2% of their mean size. Between gases, such shifts were within about 5% of those of PySCF with all electrons, though each metal had only two or three gases. No larger cell was tried, and no second code has repeated a film. Against hydroxyls' measured O 1s shifts in eight crystalline hydroxides and oxyhydroxides, r²SCAN's were 14% (0.16 eV) off on average, mostly too small, which passes our bar of 25%. LAK's and HSE06's were 12% off. In amorphous InGaZnO₄, ZnGa₂O₄ and ZnAl₂O₄, seven separations of O 1s from a metal's line, less the same in that metal's own oxide, were 92% (0.23 eV) off in r²SCAN, which misses that bar, though the sources themselves scatter by 0.1 to 0.3 eV. The shifts of metal–metal bonds in GaSe and InSe had the right sign and were 33% too small, but are too few for a test. No shift at a vacancy or a hydride was checked."], "members": [{"member": "cell 5, site 176, Ga 63 (3 O and 1 H)", "r²SCAN": 0.52, "LAK": 0.54, "HSE06": 0.57}, {"member": "cell 6, site 122, Ga 62 (3 O and 1 H)", "r²SCAN": 0.04, "LAK": 0.02, "HSE06": 0.05}, {"member": "cell 7, site 116, Ga 62 (4 O and 1 H)", "note": "Its form leaves a lasting rearrangement of the film.", "r²SCAN": 0.1, "LAK": 0.14, "HSE06": 0.09}], "agreement": {"margin": 0.05, "all methods": {"on_each_member's_sign": {"agree": 2, "disagree": 0, "too_close_to_tell": 1}, "on_each_pair's_order": {"agree": 2, "disagree": 0, "too_close_to_tell": 1}}, "LAK against r²SCAN": {"on_each_member's_sign": {"agree": 2, "disagree": 0, "too_close_to_tell": 1}, "on_each_pair's_order": {"agree": 3, "disagree": 0}, "mean_difference": 0.0133, "mean_absolute_difference_as_percent_of_the_mean_size": 12.1, "mean_absolute_difference_in_changes_between_members_as_percent_of_their_mean_size": 12.5}, "HSE06 against r²SCAN": {"on_each_member's_sign": {"agree": 2, "disagree": 0, "too_close_to_tell": 1}, "on_each_pair's_order": {"agree": 2, "disagree": 0, "too_close_to_tell": 1}, "mean_difference": 0.0167, "mean_absolute_difference_as_percent_of_the_mean_size": 10.6, "mean_absolute_difference_in_changes_between_members_as_percent_of_their_mean_size": 12.5}}}, {"quantity": "the Ga 2p shift of the nearest metal to an H on metal at charge 0, with the hole, in eV", "methods_and_checks": ["Plane-wave PAW DFT in VASP 6.6.1, with the potentials In_d, Ga_d_GW, Zn, O and H, at 450 eV, in a periodic amorphous cell of about 72 metal atoms, made self-consistent at the one k-point (¼, ¼, ¼). Each run begins with a rough one in PBEsol, which in a charged cell gives a BRMIX warning, as it starts from neutral atoms. Every run is a single point at a structure that r²SCAN relaxed in our DFT code, in a cell that a learned potential had quenched. A defect's structure is a minimum from a search about one site. It needn't be the lowest there, nor its charge the stable one. The cell has one defect for about 100 O, and a uniform background cancels any charge. Its O are matched to the perfect film's by the least movement, which also names any vacant site, and a distance from the defect is from the nearest of that site and its H. r²SCAN and LAK are meta-GGAs, and HSE06 is a screened hybrid. A shift is a core electron's binding energy, as XPS sees it, less its element's mean in the perfect cell. An initial-state shift has no hole, and is that of the depth of r²SCAN's 1s level, for the metals too. A shift with the hole comes from the cost in total energy of taking an electron from one atom's O 1s, In 3d, Ga 2p or Zn 2p shell and out of the cell, while the valence electrons relax, without spin, and the atoms and the other core electrons are held. That cost less the 1s level's depth is set against its mean over eight O, or two atoms of that metal, drawn at random from the perfect cell, and the difference is added to the initial-state shift. A defect's cell is aligned with the perfect one on the levels of the half of the atoms that lie furthest from the defect. The atoms described are any hydroxyl's O, the nearest metal to any H on metal and, where electrons are trapped, the nearby metal or pair of metals whose spheres gain most s electrons in r²SCAN. Beside an H, those must also match the metals that hold the electrons in our DFT code. If that leaves no O or no metal, the most changed one is added, which is that within 4 Å whose 1s level the defect moves most, up or down. In, Ga and Zn count as bonded to O within 2.65, 2.35 and 2.5 Å, and to H within 2.45, 2.2 and 2.25, and H to O within 1.3. An initial-state shift can have the wrong sign beside a defect: in our first 450 or so defects, r²SCAN's hole added 0.4 to 1.0 eV at a hydroxyl, and took 0.3 to 1.0 eV from a metal with trapped electrons, 0.2 ± 0.1 from a hydride's metal and 0.1 ± 0.2 from an O beside a vacancy. Beside a charged defect that was alone, with no free carriers, the shifts would be roughly 0.2 eV higher for each positive charge and lower for each negative one, which can be 100% of them, and that isn't added. The few drawn atoms leave the zero of the shifts with a hole unsure by about 0.04 eV, or 8% of a shift of 0.5 eV. In five defects' cells, a cutoff of 600 eV or four k-points moved r²SCAN's shifts by at most 0.01 eV, or 2% of their mean size. Between gases, such shifts were within about 5% of those of PySCF with all electrons, though each metal had only two or three gases. No larger cell was tried, and no second code has repeated a film. Against hydroxyls' measured O 1s shifts in eight crystalline hydroxides and oxyhydroxides, r²SCAN's were 14% (0.16 eV) off on average, mostly too small, which passes our bar of 25%. LAK's and HSE06's were 12% off. In amorphous InGaZnO₄, ZnGa₂O₄ and ZnAl₂O₄, seven separations of O 1s from a metal's line, less the same in that metal's own oxide, were 92% (0.23 eV) off in r²SCAN, which misses that bar, though the sources themselves scatter by 0.1 to 0.3 eV. The shifts of metal–metal bonds in GaSe and InSe had the right sign and were 33% too small, but are too few for a test. No shift at a vacancy or a hydride was checked."], "members": [{"member": "cell 6, site 122, Ga 62 (3 O and 1 H)", "note": "Its form leaves a lasting rearrangement of the film.", "r²SCAN": -0.17, "LAK": -0.21, "HSE06": -0.17}, {"member": "cell 7, site 116, Ga 62 (4 O and 1 H)", "note": "Its form leaves a lasting rearrangement of the film.", "r²SCAN": -0.01, "LAK": 0.03, "HSE06": -0.03}], "agreement": {"margin": 0.05, "all methods": {"on_each_member's_sign": {"agree": 1, "disagree": 0, "too_close_to_tell": 1}, "on_each_pair's_order": {"agree": 1, "disagree": 0}}, "LAK against r²SCAN": {"on_each_member's_sign": {"agree": 1, "disagree": 0, "too_close_to_tell": 1}, "on_each_pair's_order": {"agree": 1, "disagree": 0}, "mean_difference": 0.0, "mean_absolute_difference_as_percent_of_the_mean_size": 44.4, "mean_absolute_difference_in_changes_between_members_as_percent_of_their_mean_size": 50.0}, "HSE06 against r²SCAN": {"on_each_member's_sign": {"agree": 1, "disagree": 0, "too_close_to_tell": 1}, "on_each_pair's_order": {"agree": 1, "disagree": 0}, "mean_difference": -0.01, "mean_absolute_difference_as_percent_of_the_mean_size": 11.1, "mean_absolute_difference_in_changes_between_members_as_percent_of_their_mean_size": 12.5}}}]}